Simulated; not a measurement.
{"formula": "Ru5Al4Sn", "space_group": "P4/mmm", "property": "Mössbauer parameters", "of": {"nucleus": "99Ru"}, "method": {"name": "r²SCAN", "program": "dft", "known_error": "In our tests its isomer shifts missed 11 measured ones by 0.06 mm/s on average, of a range of 1.9."}, "notes": ["The parameters are for atoms at rest. Velocities are for the γ ray of 89.4 keV. The coupling is eQVzz, for the excited level's tabulated quadrupole moment Q of +231 mb (Stone, IAEA, INDC(NDS)-0833, 2021). A site's number counts its element's sites in the structure's order.", "The isomer shift is against Ru metal, from the density at the nucleus by a straight line that is fitted to the measured shifts of 11 sites. Four of those are complex ions, which we calculated in salts of our own choice. We haven't compared this nucleus's calculated couplings with measured ones.", "Spin–orbit coupling is left out, which can move the gradients at and beside Sn. In our tests it moved some heavy elements' by next to nothing, and Bi's in Bi₂Se₃ by over half."], "values": {"sites": {"Ru1": {"isomer_shift_mm_per_s": -0.4, "quadrupole_coupling_mm_per_s": -0.11, "Vzz_1e21_V_per_m2": -1.4, "asymmetry": 0, "Vzz_axis": "along c"}, "Ru2": {"isomer_shift_mm_per_s": -0.41, "quadrupole_coupling_mm_per_s": -0.08, "Vzz_1e21_V_per_m2": -1.07, "asymmetry": 0, "Vzz_axis": "along c"}, "Ru3": {"isomer_shift_mm_per_s": -0.56, "quadrupole_coupling_mm_per_s": 0.18, "Vzz_1e21_V_per_m2": 2.32, "asymmetry": 0, "Vzz_axis": "along c"}}, "mean_isomer_shift_mm_per_s": -0.47}, "structure": {"cell": {"a": 3.032, "c": 15.09}, "sites": [["Ru", "1a", 0, 0, 0], ["Ru", "2g", 0, 0, 0.1946], ["Ru", "2g", 0, 0, 0.3912], ["Al", "2h", 0.5, 0.5, 0.0973], ["Al", "2h", 0.5, 0.5, 0.2906], ["Sn", "1d", 0.5, 0.5, 0.5]], "relaxed_in": "r²SCAN", "starting_structure": "a calculated one from the Alexandria database"}, "ground_state": {"method": "r²SCAN", "program": "dft", "energy_above_hull_meV_per_atom": 22, "magnetic_order": "none"}, "notes_on_the_results": {"notes": ["At Ru1, a coarser mesh of k-points changes the quadrupole coupling by 0.02 mm/s.", "At Ru2, a coarser mesh of k-points changes the quadrupole coupling by 0.01 mm/s.", "By Löwdin's projections, Ru1's d orbitals hold 7.58 electrons, and dxy + dx²−y² − (dxz + dyz)/2 − dz² is +0.03, with z along the axis of Vzz; Ru2's d orbitals hold 7.61 electrons, and dxy + dx²−y² − (dxz + dyz)/2 − dz² is +0.01, with z along the axis of Vzz; Ru3's d orbitals hold 7.67 electrons, and dxy + dx²−y² − (dxz + dyz)/2 − dz² is +0.01, with z along the axis of Vzz. These counts move charge from anions to cations, so they compare only between sites with like neighbours, and to about 0.03 electron. A positive imbalance makes Vzz more positive, but uneven p orbitals, which aren't counted, often outweigh it."]}, "run_times": {"this_property": ["r²SCAN single point with electric field gradients (10 atoms, 2,888 k-points): 14 s on 16 vCPUs (AMD EPYC).", "r²SCAN single point with electric field gradients (10 atoms, 1,350 k-points): 26 s on 4 vCPUs (AMD EPYC).", "r²SCAN single point (10 atoms, 676 k-points): 21 s on 4 vCPUs (AMD EPYC).", "Together these used 6.9 vCPU-minutes."]}}